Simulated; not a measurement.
{"material": "amorphous C₉₂H₈ at 2.259 g/cm³", "family": "covalent amorphous films", "design": {"base": "C", "second": "H", "second_percent": 8, "third": null, "third_percent": 0, "fourth": null, "fourth_percent": 0, "packing": 68}, "nominal_atomic_percent": {"C": 92.0, "H": 8.0}, "method": "One cell of this glass, which learned potentials quenched from the melt and DFT then relaxed. One cell's values scatter about the glass's. Springs hindered gas molecules from forming while it was hot, and where there is Si they also hinder any O from bonding to C or H. The density is an input. So fast a quench leaves far more dangling bonds than a real film has, and the composition may really crystallise or unmix. VASP then calculated the cells in r²SCAN+rVV10 at one k-point, without spin. A cell counts as relaxed if no force is over 0.15 eV/Å. A learned potential proposes how the ions follow a strain or a field, and directions in which it slides are pinned. That can leave one cell's modulus a fifth too high. The moduli are Voigt's averages, an upper bound. Neighbours are counted within 0.4 Å of the sum of their covalent radii but not across four-membered rings, and their means are over the atoms other than hydrogen. The mean bond length averages each kind of bond's median, and leaves out bonds to hydrogen. The formation energy is from the elements' crystals and molecules, whose runs had their own cutoff and k-meshes, with no correction. The electrons' responses are plain r²SCAN's. The spectrum is of independent electrons on a finer mesh, with the empty bands raised by HSE06's shift. The index is at 633 nm, from ε∞ in a finite field, with that spectrum's dispersion. A defect's absorption can pull a cell's index below √ε∞.", "check_against_measurements": {"summary": "Against measurements on deposited films, at their measured densities, this method's mean error, and its root-mean-square error in a change, were: Young's modulus 15% high and 31% (9 cases, and 4 with no value); index 31% high and 76% (10 cases, and 7 with no value); dielectric constant κ 4% low and 23% (13 cases, and 1 with no value). Over amorphous materials of all sorts, they were 1% high and 2% for 50 bond lengths, and 1% high and 13% for 53 coordination numbers. The index did no better than predicting no change. No formation energy or thermal conductivity was compared.", "properties": {"Young's modulus": {"bar": "missed, with an error in a change of 31%, against a bar of 22% and 143% for predicting no change", "least_change_taken_as_resolved": "37%"}, "dielectric constant κ": {"bar": "missed, with an error in a change of 23%, against a bar of 15% and 40% for predicting no change", "least_change_taken_as_resolved": "27%"}, "mean bond length": {"bar": "missed, with an error in a change of 2.7% among films, against a bar of 2% and 22% for predicting no change", "least_change_taken_as_resolved": "4%"}, "mean coordination number": {"bar": "missed, with an error in a change of 13% (15% among films), against a bar of 10% and 69% for predicting no change", "least_change_taken_as_resolved": "17%"}}, "failed": {"refractive index": "an error in a change of 76%, against a bar of 3.5% and 18% for predicting no change"}}, "atoms_in_the_cell": {"C": 95, "H": 8}, "density_g_per_cm3": 2.259, "youngs_modulus_gpa": 279.762, "mean_coordination": 3.137, "mean_bond_length_angstrom": 1.441, "formation_energy_ev_per_atom": 0.499, "pressure_gpa": 2.3, "bulk_modulus_gpa": 200.111, "shear_modulus_gpa": 110.404, "hse06_gap_between_levels_at_gamma_ev": 0.396, "failures": ["It gave no response to a field. Its gap in r²SCAN is under 0.25 eV, which is too narrow for a finite field."], "structure_from_the_learned_potential": {"cubic_cell_side_angstrom": 9.453, "positions_angstrom": {"C": [[6.796, 1.349, 0.975], [8.288, 7.063, 6.516], [0.382, 6.441, 8.243], [5.884, 8.459, 3.359], [7.673, 0.128, 0.963], [4.098, 0.567, 2.833], [8.042, 4.667, 5.415], [2.428, 6.806, 6.201], [0.939, 6.032, 1.99], [6.186, 3.599, 0.708], [1.463, 4.978, 2.857], [1.962, 9.137, 4.934], [9.092, 6.754, 2.482], [6.007, 3.092, 6.825], [8.348, 3.703, 6.457], [8.848, 5.019, 4.314], [8.064, 7.537, 5.185], [1.732, 6.134, 8.451], [5.094, 2.062, 6.634], [8.322, 3.463, 1.71], [0.167, 1.901, 3.284], [7.716, 7.496, 8.797], [4.698, 8.811, 2.68], [5.594, 9.02, 0.12], [2.86, 4.738, 3.015], [1.01, 2.055, 4.445], [3.77, 5.892, 2.956], [3.994, 6.484, 7.786], [3.35, 3.381, 2.986], [5.226, 4.339, 6.705], [1.756, 1.671, 0.088], [4.569, 7.99, 0.375], [3.827, 7.028, 9.008], [9.146, 0.701, 2.701], [0.469, 4.197, 3.666], [7.115, 0.359, 7.929], [3.852, 2.564, 6.176], [4.574, 2.906, 3.418], [0.347, 1.2, 0.23], [7.179, 6.692, 4.393], [3.297, 8.694, 5.362], [9.055, 0.581, 1.284], [4.418, 1.894, 0.508], [8.994, 6.007, 1.175], [3.819, 3.933, 6.437], [0.539, 2.687, 7.91], [0.856, 8.298, 5.043], [9.09, 1.772, 8.519], [7.125, 8.86, 9.199], [4.18, 7.912, 1.686], [6.837, 0.054, 3.705], [2.835, 0.935, 2.229], [6.022, 7.876, 6.978], [1.4, 3.994, 6.06], [1.915, 1.124, 5.007], [6.762, 5.455, 5.185], [9.226, 3.148, 2.749], [8.422, 6.188, 3.68], [6.809, 4.86, 0.653], [7.801, 1.599, 7.859], [2.095, 6.722, 1.377], [2.569, 2.414, 2.24], [5.132, 0.671, 6.484], [8.92, 8.549, 4.656], [4.883, 1.54, 3.382], [8.885, 6.768, 9.267], [3.272, 6.9, 2.156], [6.719, 2.575, 4.156], [2.989, 1.638, 0.922], [5.486, 0.917, 0.543], [6.234, 1.314, 3.772], [2.611, 4.568, 6.581], [5.731, 3.545, 3.947], [0.264, 3.543, 6.839], [5.67, 5.569, 6.237], [0.122, 6.794, 6.876], [1.808, 2.53, 8.497], [4.883, 6.891, 6.602], [1.127, 7.187, 5.928], [3.609, 7.412, 5.793], [4.855, 3.214, 0.445], [7.286, 7.277, 7.47], [7.388, 2.826, 7.044], [2.659, 5.882, 7.324], [6.083, 9.26, 7.038], [7.144, 2.659, 1.21], [8.094, 4.794, 1.189], [3.956, 0.359, 5.817], [8.333, 9.366, 3.7], [2.473, 6.647, 0.056], [5.803, 4.905, 4.161], [3.1, 1.506, 5.669], [5.115, 5.98, 3.512], [6.0, 7.105, 3.632], [1.155, 3.403, 4.74]], "H": [[2.004, 0.248, 2.315], [7.704, 2.716, 4.52], [2.697, 3.057, 8.23], [4.114, 3.999, 0.336], [9.146, 7.822, 2.374], [1.57, 2.724, 2.041], [6.362, 5.747, 0.233], [7.364, 8.926, 1.771]]}}, "structure_relaxed_by_dft": {"cubic_cell_side_angstrom": 9.453, "positions_angstrom": {"C": [[6.803, 1.359, 0.968], [8.27, 7.038, 6.532], [0.366, 6.389, 8.246], [5.886, 8.455, 3.365], [7.676, 0.129, 0.96], [4.082, 0.57, 2.859], [8.075, 4.666, 5.414], [2.435, 6.802, 6.221], [0.94, 6.069, 1.987], [6.186, 3.615, 0.687], [1.47, 4.995, 2.832], [1.949, 9.135, 4.961], [9.083, 6.776, 2.49], [6.019, 3.082, 6.816], [8.371, 3.7, 6.462], [8.884, 5.037, 4.31], [8.045, 7.549, 5.219], [1.738, 6.124, 8.479], [5.112, 2.054, 6.61], [8.323, 3.464, 1.696], [0.138, 1.893, 3.29], [7.696, 7.483, 8.805], [4.676, 8.808, 2.714], [5.588, 9.032, 0.139], [2.872, 4.758, 3.004], [0.946, 2.043, 4.489], [3.768, 5.914, 2.995], [4.02, 6.465, 7.798], [3.357, 3.393, 2.99], [5.233, 4.318, 6.652], [1.781, 1.682, 0.081], [4.559, 8.014, 0.382], [3.839, 7.043, 9.011], [9.146, 0.691, 2.694], [0.491, 4.189, 3.634], [7.118, 0.358, 7.922], [3.852, 2.568, 6.154], [4.591, 2.917, 3.395], [0.349, 1.211, 0.226], [7.196, 6.694, 4.398], [3.286, 8.691, 5.378], [9.06, 0.572, 1.282], [4.411, 1.91, 0.512], [8.996, 6.02, 1.185], [3.825, 3.934, 6.389], [0.575, 2.659, 7.888], [0.846, 8.28, 5.075], [9.109, 1.753, 8.527], [7.107, 8.856, 9.199], [4.173, 7.922, 1.693], [6.84, 0.042, 3.704], [2.823, 0.95, 2.241], [6.004, 7.875, 6.996], [1.416, 3.989, 6.053], [1.879, 1.115, 5.036], [6.787, 5.447, 5.18], [9.222, 3.138, 2.748], [8.456, 6.206, 3.695], [6.804, 4.87, 0.636], [7.821, 1.58, 7.841], [2.088, 6.784, 1.394], [2.566, 2.43, 2.261], [5.131, 0.673, 6.481], [8.925, 8.544, 4.69], [4.896, 1.549, 3.362], [8.868, 6.735, 9.258], [3.257, 6.936, 2.175], [6.741, 2.573, 4.143], [2.984, 1.631, 0.924], [5.482, 0.935, 0.533], [6.254, 1.317, 3.743], [2.598, 4.577, 6.546], [5.751, 3.548, 3.923], [0.281, 3.535, 6.856], [5.688, 5.566, 6.225], [0.107, 6.763, 6.888], [1.855, 2.497, 8.456], [4.891, 6.878, 6.598], [1.123, 7.181, 5.953], [3.612, 7.397, 5.791], [4.847, 3.229, 0.44], [7.258, 7.246, 7.489], [7.408, 2.822, 7.048], [2.668, 5.868, 7.342], [6.073, 9.261, 7.047], [7.152, 2.67, 1.193], [8.102, 4.798, 1.186], [3.934, 0.365, 5.818], [8.345, 9.354, 3.721], [2.476, 6.683, 0.056], [5.822, 4.903, 4.167], [3.088, 1.502, 5.671], [5.114, 5.987, 3.523], [6.016, 7.099, 3.627], [1.142, 3.389, 4.74]], "H": [[1.989, 0.256, 2.339], [7.716, 2.726, 4.54], [2.757, 2.99, 8.161], [4.106, 4.022, 0.339], [9.116, 7.851, 2.386], [1.574, 2.752, 2.049], [6.347, 5.76, 0.228], [7.373, 8.929, 1.771]]}}, "run_times": ["melt and quenches on learned NEPs in LAMMPS, and an anneal on PET-MAD-S 1.6, 6 runs (103 to 110 atoms): 5,562 to 6,995 s each on 4 vCPUs (AMD EPYC).", "r²SCAN+rVV10 relaxation in VASP, 4 runs (103 to 110 atoms): 268 to 397 s each on 16 vCPUs (AMD EPYC, Intel Xeon).", "a step, with no result, 4 runs: 45 to 112 s each on 16 vCPUs (AMD EPYC).", "r²SCAN+rVV10 elastic constants in VASP, 4 runs (103 to 110 atoms): 643 to 802 s each on 16 vCPUs (AMD EPYC).", "HSE06 levels in VASP, 4 runs (103 to 110 atoms): 55 to 94 s each on 16 vCPUs (AMD EPYC, Intel Xeon).", "r²SCAN optical spectrum in VASP, 4 runs (103 to 110 atoms): 295 to 373 s each on 16 vCPUs (AMD EPYC)."]}